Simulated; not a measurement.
{"formula": "C10H8N2O4S", "space_group": "P-1", "property": "band gap", "method": {"name": "HSE06, without phonons or spin–orbit coupling, but for the values that name the coupling", "program": "dft", "known_error": ""}, "notes": ["HSE06's band edges were sought on its k-mesh, at points where the ground state's bands lie at or near their edges, and where its own levels pointed to a narrower gap. So a place that symmetry doesn't fix is usually taken from those bands, and is only rough.", "Coordinates of k are in the reciprocal axes of the conventional cell."], "values": {"band_gap_eV": 3.15, "gap_type": "indirect, but nearly direct", "valence_top_at": "zone-boundary point k = (0, 0.5, 0)", "conduction_bottom_at": "near k = (0.25, −0.25, 0.39)", "least_direct_gap_eV": 3.18, "least_direct_gap_at": "near k = (0.14, 0.56, 0.22)", "band_gap_with_spin_orbit_eV": 3.15}, "structure": {"cell": {"a": 5.999, "b": 6.955, "c": 13.151, "alpha": 78.37, "beta": 81.15, "gamma": 69.71}, "sites": [["C", "2i", 0.0217, 0.0308, 0.2696], ["C", "2i", 0.0474, 0.215, 0.5842], ["C", "2i", 0.115, 0.0904, 0.6776], ["C", "2i", 0.2229, 0.0252, 0.3117], ["C", "2i", 0.2331, 0.6512, 0.0995], ["C", "2i", 0.2472, 0.545, 0.2023], ["C", "2i", 0.2819, 0.899, 0.4056], ["C", "2i", 0.4369, 0.7025, 0.0638], ["C", "2i", 0.4608, 0.5808, 0.6531], ["C", "2i", 0.4575, 0.5215, 0.2417], ["H", "2i", 0.0269, 0.8725, 0.8044], ["H", "2i", 0.0864, 0.6892, 0.0523], ["H", "2i", 0.1456, 0.3122, 0.5381], ["H", "2i", 0.1095, 0.489, 0.2483], ["H", "2i", 0.1999, 0.6855, 0.5282], ["H", "2i", 0.2698, 0.0914, 0.7098], ["H", "2i", 0.3323, 0.118, 0.2727], ["H", "2i", 0.433, 0.8845, 0.4457], ["O", "2i", 0.2723, 0.555, 0.6339], ["O", "2i", 0.3118, 0.1732, 0.0568], ["O", "2i", 0.3407, 0.8574, 0.8993], ["O", "2i", 0.4203, 0.3185, 0.405], ["N", "2i", 0.1474, 0.7833, 0.4546], ["N", "2i", 0.4905, 0.802, 0.9627], ["S", "2i", 0.3587, 0.3723, 0.8462]], "relaxed_in": "r²SCAN+rVV10", "starting_structure": "a measured one from the Crystallography Open Database"}, "ground_state": {"method": "r²SCAN+rVV10", "program": "dft", "energy_above_hull_meV_per_atom": 364, "band_gap_eV": 2.25, "magnetic_order": "none"}, "notes_on_the_results": {"notes": ["Spin–orbit coupling doesn't change the gap in r²SCAN on this structure, and so is taken not to change HSE06's.", "The remaining notes are on the crystal's structure and ground state.", "Its volume ends 8% smaller than in the measured structure from which it began. The calculation leaves out thermal and zero-point expansion."]}, "run_times": {"this_property": ["HSE06 single point with band energies (50 atoms, 24 k-points, bands at 7 k-points): 54 s on 32 vCPUs (Intel Xeon).", "r²SCAN single point, 2 runs (50 atoms): 8 s (24 k-points) and 26 s (96 k-points) on 16 vCPUs (Intel Xeon).", "r²SCAN single point with band energies, 2 runs (50 atoms, 24 k-points): 35 s (bands at 61 k-points) and 45 s (bands at 114 k-points) on 16 vCPUs (Intel Xeon).", "r²SCAN+SOC single point with band energies (50 atoms, 24 k-points, with a search for the band edges over many further k-points): 43 s on 16 vCPUs (Intel Xeon).", "Together these used 71 vCPU-minutes.", "Of these, the runs added for a study of the band edges with spin–orbit coupling (methods run: r²SCAN, r²SCAN+SOC) used 42 vCPU-minutes.", "A calculation may also rest on runs that weren't added for it."]}}